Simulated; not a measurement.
{"material": "A free film of antipolar orthorhombic (Pbca) Hf0.5Zr0.5O2 with (211) faces, 2 layers of cations thick, at its crystal's own lattice, bare", "series": ["A free film of Hf0.5Zr0.5O2 with faces that come from the fluorite cube's {111}, 2 layers of cations thick, at its crystal's own lattice, bare. What changes is the phase and its face.", "A free film of antipolar orthorhombic (Pbca) Hf0.5Zr0.5O2 with (211) faces, at its crystal's own lattice, bare. What changes is the thickness.", "A free film of a compound in the phase antipolar orthorhombic (Pbca) with (211) faces, 2 layers of cations thick, at its crystal's own lattice, bare. What changes is the compound."], "method": "Plane-wave PAW DFT in VASP 6.6.1, with static nuclei and a 600 eV cutoff, on a neutral periodic film of Zr8Hf8O32 with 14 Å of vacuum and a dipole correction. It was cut from the crystal's r²SCAN+rVV10 structure (indexed on a cell of 10.023, 5.238 and 5.063 Å at 90.0°, 90.0° and 90.0°), with a face of 7.286 × 12.391 Å at 88.9°. Hf and Zr fill alternate planes, which cross the film. Energies are on a 1×1 k-mesh that is shifted off Γ. Levels are on a 2×2 one with Γ, which can miss a band's edge, and so are HSE06's energies, as differences from r²SCAN+rVV10's. One-shot HSE06 is HSE06's energy and levels on r²SCAN+rVV10's orbitals, without self-consistency. There is no vibrational energy, substrate or electrode. The learned potential PET-MAD, with an electrostatic term of ours, relaxed 824 arrangements of a face on 1 cut between the layers of cations, with the inside held, and then 24 whole films. It also relaxed 9 starts made from the forms that like films take at another thickness or strain, in a smaller cell or in a like compound, or from its own with Hf and Zr exchanged. With steps from PET-MAD, r²SCAN+rVV10 relaxed 2 structures, and this is the lowest that keeps the phase. The others ended -0.70 eV from it. No larger cell was searched, and no other phase unless this film or a like one fell into it. Every atom was free, with no symmetry. The other functionals' values are single points on that structure and on its crystal's. By our own marks, a film keeps its phase if at most a twentieth of its middle layers' bonds break, as few are new, and as vectors they lie within 0.35 Å of the crystal's on average. A bond that moves by over 1.2 Å counts as broken.", "known_errors": ["r²SCAN+rVV10's bare surface energies, as means over Wulff shapes, against 17 measured on oxides, nearly all by calorimetry on powders: 28% off on average (our mark is 25%), and 7 are too large in size; the changes between them are 79% off (mark 50%), and 37 of 49 go the right way. This missed our marks. The measurements disagree too: monoclinic ZrO2 has 3.45 J/m² by its heat of solution (Radha et al., 2009), and 1.93 by that of adsorbing water (Drazin and Castro, 2015).", "r²SCAN+rVV10's shifts of the outer atoms, against 18 from diffraction on TiO2, Al2O3, MgO and ZnO: 64% off on average (our mark is 40%), and 12 are too large in size; 16 of 18 have the right sign. This missed our marks.", "The crystals' ionisation energies in HSE06, one-shot or self-consistent, against 9 from photoemission on oxides and GaN: 7% off on average (our mark is 10%), and 3 are too large in size; the changes between them are 71% off (mark 50%), and 24 of 27 go the right way. This missed our marks.", "A search with twice the effort, from another seed, found a lower form, by over 0.02 J/m², in 0 of 40 bare films that keep their phase. The largest gain was 0.00 J/m², or 0% of their mean surface energy.", "The records give the forms so found, but a film with no such start may have missed as much.", "In PBEsol, Quantum ESPRESSO's energies for each area differ from VASP's by 1.1% on average, in 82 of our bare films.", "On average over the 306 of our bare Hf0.5Zr0.5O2 films that had both, one-shot HSE06 differs from self-consistent HSE06 by 0.2% in the energy for each area, +0.05 eV (+0.6%) in the ionisation energy and +0.13 eV (+2.4%) in the gap."], "doubts": ["Some of these results are doubtful; see the notes after them."], "thickness_at_the_crystal's_density_nm": 0.59, "r²SCAN+rVV10_phase": "Of the 62 bonds that its middle has as cut, it has broken 0, and it has made 0 new. As vectors they lie 0.25 Å from the crystal's. The coordination there is 5.7. So it keeps its phase. It is only metastable, as another film that was found lies 0.70 eV a cell (44 meV per cation) lower in r²SCAN+rVV10, at the same lattice. Of the 62 bonds that that one's middle has as cut, it has broken 14, and it has made 3 new. As vectors they lie 0.67 Å from the crystal's. The coordination there is 5.3. So it has left its phase, as it was cut.", "energies": {"about": "The film's energy over that of its crystal, for the area of its two faces, so it's their mean.", "surface_energy_J_per_m2": {"r²SCAN+rVV10": 1.539, "r²SCAN": 1.303, "PBEsol": 1.24, "LDA": 1.484, "one-shot HSE06": 1.191, "spread_as_percent_of_the_main_value": 23}, "the_compound's_usual_phase": "monoclinic (P2₁/c)", "the_film's_energy_over_that_phase's_crystal_meV_per_cation": {"r²SCAN+rVV10": 1105.0, "r²SCAN": 958.4, "PBEsol": 914.1, "LDA": 1071.8, "one-shot HSE06": 893.2}, "its_own_crystal's_part_of_that_meV_per_cation": {"r²SCAN+rVV10": 21.6, "r²SCAN": 40.9, "PBEsol": 40.9, "LDA": 26.8, "one-shot HSE06": 54.8}}, "r²SCAN+rVV10_stress": {"about": "The film's stress beyond its crystal's, as the mean of its two faces. It's positive where a face would shrink, and x is along the cell's first axis.", "surface_stress_N_per_m": {"xx": 3.89, "yy": 3.73, "xy": 0.22}}, "levels_eV": {"the_top's_vacuum_over_the_bottom's": {"r²SCAN+rVV10": 0.03, "r²SCAN": 0.03, "PBEsol": 0.03, "LDA": 0.03}, "about_the_edges": "Against the vacuum beside each face. The film's own edges are its last filled and first empty levels, wherever in the film they lie. The crystal's edges are those of the bulk, placed by the mean potential at the middle layers' cations, so they leave out surface states and confinement.", "the_film's_own_edges": {"r²SCAN+rVV10": {"top": {"ionisation_energy": 6.96, "electron_affinity": 2.88}, "bottom": {"ionisation_energy": 6.92, "electron_affinity": 2.84}, "gap": 4.08}, "one-shot HSE06": {"top": {"ionisation_energy": 7.7, "electron_affinity": 2.41}, "bottom": {"ionisation_energy": 7.67, "electron_affinity": 2.38}, "gap": 5.29}}, "the_crystal's_edges": {"r²SCAN+rVV10": {"top": {"ionisation_energy": 7.39, "electron_affinity": 2.91}, "bottom": {"ionisation_energy": 7.36, "electron_affinity": 2.87}, "gap": 4.48}, "one-shot HSE06": {"top": {"ionisation_energy": 8.15, "electron_affinity": 2.45}, "bottom": {"ionisation_energy": 8.12, "electron_affinity": 2.41}, "gap": 5.7}}}, "r²SCAN+rVV10_structure": {"about": "Coordinations are Hoppe's effective ones, with their weighted bond lengths. An anion's charge is Bader's, with its hydrogens'. A face's anions are those down to 1.2 Å under its outer layer of cations.", "space_group_within_0.05_A": "P1", "its_cut_leaves_two_like_faces": true, "the_crystal": {"coordination": 6.9, "bond_A": 2.141, "bader_charge_e": 2.67, "anions": ["8 O on 3 cations at 2.11 Å, -1.33 e", "8 O on 4 cations at 2.18 Å, -1.34 e"]}, "layers_of_cations_from_the_top": {"coordination": [5.6, 5.7], "bond_A": [2.113, 2.115], "bader_charge_e": [2.64, 2.64]}, "spacings_between_them_A": [2.96], "their_changes_from_the_crystal's_percent": [0.5], "each_face's_anions_and_any_foreign_ones_inside": {"top": ["3 O on 2 cations at 2.00 Å, -1.27 e", "8 O on 3 cations at 2.16 Å, -1.33 e", "4 O on 4 cations at 2.19 Å, -1.34 e"], "bottom": ["3 O on 2 cations at 2.00 Å, -1.26 e", "8 O on 3 cations at 2.16 Å, -1.34 e", "4 O on 4 cations at 2.19 Å, -1.33 e"]}, "cell_A": [[7.286, 0.0, 0.0], [0.248, 12.388, 0.0], [0.0, 0.0, 19.1]], "fractional_positions": {"O": "0.9619 0.5680 0.6330; 0.0589 0.9766 0.6279; 0.3542 0.4749 0.6263; 0.6798 0.2314 0.6213; 0.2121 0.7495 0.6205; 0.2033 0.2475 0.6162; 0.7025 0.7679 0.6157; 0.4577 0.9900 0.5967; 0.7087 0.4292 0.5914; 0.9501 0.1515 0.5481; 0.4570 0.6529 0.5426; 0.4464 0.1752 0.5303; 0.1006 0.4249 0.5288; 0.8018 0.9400 0.5277; 0.9309 0.6914 0.5245; 0.1891 0.8647 0.5127; 0.4500 0.3768 0.4869; 0.7133 0.5555 0.4753; 0.8380 0.3042 0.4745; 0.1975 0.0702 0.4731; 0.5434 0.8184 0.4706; 0.1963 0.5908 0.4603; 0.6982 0.0976 0.4564; 0.9269 0.8198 0.4073; 0.1813 0.2572 0.4060; 0.4524 0.9991 0.3868; 0.9490 0.4761 0.3852; 0.9583 0.0176 0.3824; 0.4332 0.4974 0.3807; 0.2839 0.7653 0.3762; 0.5863 0.2692 0.3711; 0.6811 0.6721 0.3670", "Hf": "0.4576 0.3379 0.5878; 0.9781 0.8362 0.5856; 0.2105 0.0897 0.5808; 0.7355 0.6019 0.5782; 0.9719 0.1567 0.4390; 0.2035 0.4291 0.4285; 0.7190 0.9292 0.4267; 0.4541 0.6620 0.4257", "Zr": "0.1916 0.5809 0.5779; 0.9238 0.3225 0.5762; 0.4453 0.8167 0.5733; 0.6738 0.0902 0.5662; 0.4362 0.1591 0.4210; 0.9106 0.6467 0.4196; 0.6704 0.4104 0.4133; 0.1853 0.9050 0.4123"}}, "notes_on_the_results": {"doubts": ["No barrier towards the lower film was calculated, so this one may only rest on a shoulder on the way there."]}, "run_times": ["a crystal's r²SCAN+rVV10 relaxation in VASP, with steps from PET-MAD, 5 runs (12 to 24 atoms): 246 to 776 s each on 16 vCPUs (AMD EPYC, Intel Xeon).", "a search of the faces with the learned potential PET-MAD, 2 runs (48 atoms): 389 to 1,182 s each on 16 vCPUs (AMD EPYC).", "a film's r²SCAN+rVV10 relaxation in VASP, with steps from PET-MAD, 2 runs (48 atoms): 433 to 603 s each on 16 vCPUs (AMD EPYC, Intel Xeon).", "relaxations with the learned potential PET-MAD (48 atoms): 73 s on 8 vCPUs (AMD EPYC).", "a film's single points in VASP, in r²SCAN+rVV10, r²SCAN, PBEsol and the LDA, with Bader's charges by critic2 (48 atoms): 679 s on 16 vCPUs (AMD EPYC).", "a film's one-shot HSE06 single point in VASP, after one in r²SCAN+rVV10 (48 atoms): 575 s on 32 vCPUs (AMD EPYC).", "a crystal's single points in VASP, in r²SCAN+rVV10, r²SCAN, PBEsol and the LDA, with Bader's charges by critic2 (24 atoms): 374 s on 8 vCPUs (AMD EPYC).", "a crystal's one-shot HSE06 single point in VASP, after one in r²SCAN+rVV10, 2 runs (24 atoms): 281 to 952 s each on 16 vCPUs (AMD EPYC, Intel Xeon).", "a crystal's single points in VASP, in r²SCAN+rVV10, r²SCAN, PBEsol and the LDA, with Bader's charges by critic2, 2 runs (12 to 24 atoms): 322 to 505 s each on 16 vCPUs (AMD EPYC).", "a crystal's one-shot HSE06 single point in VASP, after one in r²SCAN+rVV10 (12 atoms): 210 s on 8 vCPUs (AMD EPYC)."]}